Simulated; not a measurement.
{"formula": "CsCeSeF2", "space_group": "Cmcm", "property": "electric field gradients and quadrupole couplings", "method": {"name": "r²SCAN+rVV10", "program": "dft", "known_error": "In our tests on 74 crystals, none a known magnet or with a U, 83 quadrupole couplings lay typically 10% from the measured ones, but small ones can be far off, and in four salts with nearly degenerate d orbitals Fe's Mössbauer splittings were mostly 1.6 to 3 times too large."}, "notes": ["The gradients are for atoms at rest. Vzz is the tensor's principal value of largest size. A coupling is the size of eQVzz/h, for the isotope's tabulated quadrupole moment Q (Stone, IAEA, INDC(NDS)-0833, 2021).", "Spin–orbit coupling is left out, which can move the gradients at and beside Ce. In our tests it moved some heavy elements' by next to nothing, and Bi's in Bi₂Se₃ by over half.", "The gradients are those of the magnetic state, whose order, uneven filling of the orbitals or slight distortion can give a site a gradient or an asymmetry that the structure's symmetry forbids. Where it makes a site's atoms differ, the largest is given. An NQR line leaves out the hyperfine field of that order, which would split it.", "The remaining notes are on the crystal's structure and ground state.", "r²SCAN leaves the 4f electron of trivalent Ce at the Fermi level, which can make an insulator a metal. A partly filled 4f shell has several states in r²SCAN, and a calculation can end in one that is up to 0.1 eV per atom above the lowest.", "Without a U, r²SCAN+rVV10 can turn an insulating oxide or halide with moments into a metal.", "r²SCAN+rVV10 can give a metal moments that are too large, or that the real one lacks, and can choose the wrong order."], "caution": "Some of these results are doubtful; see the notes after them.", "values": {"sites": {"Cs": {"Vzz_1e21_V_per_m2": -4.29, "asymmetry": 0.16, "Vzz_axis": "along c", "isotope": "133Cs", "quadrupole_coupling_size_MHz": 0.356, "highest_NQR_line_MHz": 0.076}, "Ce": {"Vzz_1e21_V_per_m2": null}, "Se": {"Vzz_1e21_V_per_m2": -5.92, "asymmetry": 0.11}, "F": {"Vzz_1e21_V_per_m2": 0.24, "asymmetry": 0.13}}}, "structure": {"cell": {"a": 4.269, "b": 14.596, "c": 8.456}, "sites": [["Cs", "4c", 0, 0.2639, 0.25], ["Ce", "4a", 0, 0, 0], ["Se", "4c", 0, 0.5302, 0.25], ["F", "8f", 0, 0.1485, 0.5487]], "relaxed_in": "r²SCAN+rVV10", "starting_structure": "a calculated one from the Alexandria database"}, "ground_state": {"method": "r²SCAN+rVV10", "program": "dft", "energy_above_hull_meV_per_atom": 68, "magnetic_order": "ferromagnetic", "kind_of_order_is_decided_in_this_method": false}, "notes_on_the_results": {"notes": ["In 10²¹ V/m², Vzz comes out as −28.6 (asymmetry 0.01) at Ce. That isn't given as a value, since the f shell may be partly filled, and this calculation can't be relied on for which of its orbitals are filled.", "At Se and F, a coarser mesh of k-points may change the gradient by up to a quarter, or by 0.04 × 10²¹ V/m² where it is small.", "The remaining notes are on the crystal's structure and ground state.", "The magnetic order is undecided, since the lowest states are too close to rank with confidence."]}, "run_times": {"this_property": ["r²SCAN+rVV10 single point with electric field gradients, 2 runs (10 atoms, spin-polarised): 2.8 min (750 k-points) and 6.8 min (1,470 k-points) on 16 vCPUs (Intel Xeon)."]}}